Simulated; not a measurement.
{"formula": "ZnAl2S4", "space_group": "I-42m", "property": "Bader charges", "method": {"name": "r²SCAN, with Bader's analysis of the density", "program": "our DFT code", "known_error": "In our tests on over 100 crystals, our DFT code's and VASP's mean charges of an element differed by 0.01 e in the median, and by about 0.3 e at most, in perchlorates, where our DFT code's match a calculation with all the electrons."}, "notes": ["A Bader charge is not an oxidation state: in a salt it's usually smaller, and in an alloy it also counts how the atoms share the space.", "Our own script averages the atoms' charges, and gives any maximum of the density on a bond between two like atoms of a non-metal or metalloid to those atoms.", "The remaining notes are on the crystal's structure and ground state.", "The gap in r²SCAN is typically 20 to 30% too narrow, by our tests."], "structure": {"cell": {"a": 5.182, "c": 10.794}, "sites": [["Zn", "2a", 0, 0, 0], ["Al", "4d", 0, 0.5, 0.25], ["S", "8i", 0.2416, 0.2416, 0.374]], "relaxed_in": "r²SCAN", "starting_structure": "a calculated one from the Alexandria database"}, "values": {"mean_charges_e": {"Zn": 0.96, "Al": 2.34, "S": -1.41}, "mean_basin_volumes_Å3": {"Zn": 13.0, "Al": 5.3, "S": 30.3}}, "ground_state": {"method": "r²SCAN", "program": "our DFT code", "energy_above_hull_meV_per_atom": 15, "magnetic_order": "none"}, "notes_on_the_results": {"notes": ["The remaining notes are on the crystal's structure and ground state.", "The crystal lies 15 meV per atom above another structure of this formula, a measured one (COD 2310489) in space group Fd-3m."]}, "run_times": {"this_property": ["Our DFT code, r²SCAN single point with Bader charges (7 atoms, 245 k-points): 9 s on 4 vCPUs (AMD EPYC)."]}}